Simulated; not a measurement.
{"material": "amorphous SiO₂/largely crystalline HfO₂ with an oxide layer of 75% Ga and 25% Be", "family": "dipole layers between amorphous silica and largely crystalline hafnia", "design": {"dopant": "Be", "codopant": "Ga", "share": 75}, "added_cations_1e14_per_cm2": {"Be": 1.81, "Ga": 5.44}, "method": "Learned potentials made this structure. NEP89 quenched the two films, and PET-MAD relaxed them, and then, with every mass set to 25 u, melted the middle of the stack at 5000 K, held it at 3200 K for 4.5 ps, cooled it to 1400 K in 9 ps and then to 100 K, and relaxed it. r²SCAN at 500 eV (PAW, Γ point, dipole correction) then relaxed it for up to 12 steps, towards 0.12 eV/Å. Atoms tagged 0 stayed where the potentials put them, and those tagged 2 moved as one body. The undoped stacks' and crystalline oxides' values were calculated beforehand in the DFT code, with the same PAW files. A threshold shift is the vacuum step of a blank, which is the same stack with a layer of HfO₂, less this stack's.", "check_against_measurements": "This method missed its check: for six elements, differences between mean shifts were 0.32 V off, where 0.25 was allowed and predicting no change gives 0.44. That supports a large change's direction, and not its size. The other quantities are unchecked. No measured shift was compared for Be. No measured shift was compared for Ga.", "limits": "There is no silicon channel, gate metal or fixed charge, and the layer was put at the interface by hand. The potentials have no explicit long-range electrostatics. PET-MAD's energies favour large dipoles more than r²SCAN's do, so it probably exaggerates differences between layers. The slab's free faces can set its gap. The melt's height is fixed by an assumed volume for each oxide, which the added thickness mostly repeats.", "note": "This is one small glass. Its step scatters from glass to glass by 0.6 to 1.2 V, depending on the layer, so only the mean of many is a prediction. A state's shares are as the DFT code divides it among the atoms, and another division would give other shares.", "zero_of_the_shifts": "The blank only adds HfO₂ to HfO₂, which should shift nothing, yet its vacuum step lies 0.26 ± 0.05 V from that of the stack with no layer, for an unknown cause. So the zero of these shifts is unsure by about that much, and those from the blank were mostly more negative than the measured ones.", "threshold_shift_of_all_cells_V": {"mean": 0.163, "standard_error": 0.08, "cells": 128, "mean_from_the_stack_with_no_layer": 0.428}, "r2SCAN": {"vacuum_step_hafnia_less_silica_eV": -1.508, "slab_gap_eV": 4.019, "highest_filled_state_shares": {"Si": 0.0, "O": 0.94, "Hf": 0.03, "Ga": 0.0, "Be": 0.02}, "lowest_empty_state_shares": {"Si": 0.03, "O": 0.56, "Hf": 0.12, "Ga": 0.28, "Be": 0.01}, "threshold_shift_V": -0.186, "largest_force_left_eV_per_angstrom": 0.103, "dopants": {"Be": {"effective_coordination_number": 2.93, "oxygen_bond_angstrom": 1.536, "share_of_its_oxygens_on_Si": 0.0, "share_of_its_oxygens_on_Hf": 0.83}, "Ga": {"effective_coordination_number": 3.73, "oxygen_bond_angstrom": 1.852, "share_of_its_oxygens_on_Si": 0.39, "share_of_its_oxygens_on_Hf": 0.56}}, "Si_O_Si_bridges": 43, "oxygens_on_one_Si": 10, "O_O_bonds": 0}, "structure_from_the_learned_potentials": {"cell_angstrom": [10.5, 10.5, 28.0], "elements": "Si O O O O O Si O O O O O Si Si O Si O O O Si O O O Si O Si Si Si O O Si Si O Si Si Si O O O Si Si O Si O O Si O O O O O Si O Si O O O O Si O Si O Si O O O O O O O O O O O O O O O Hf Hf O O O O O Hf Hf Hf Hf O O O O O O O Hf O Hf Hf O Hf O Hf Hf O O O O O Hf O O O O O O Hf O O O Hf O O Hf Hf O Hf O O Hf O Hf Hf O Hf O O O O O O Hf Hf Ga Ga Ga Be O O O Ga O Ga O O O Be O O Ga O O", "tags": "1101111100111111100001001000011101100010000010000010101010100010111001111112221212212121112122112122222122211121121221121211111222122122111222111111111111111111111", "positions_angstrom": [[0.387, 3.091, 10.941], [7.816, 5.563, 14.702], [5.498, 1.942, 7.626], [4.795, 7.635, 11.568], [10.361, 1.895, 9.991], [3.491, 8.254, 9.445], [2.52, 6.962, 9.215], [6.882, 3.532, 13.226], [8.62, 5.064, 6.526], [3.021, 6.167, 7.832], [5.581, 1.981, 11.509], [7.954, 1.389, 12.531], [4.798, 8.647, 10.297], [7.887, 0.742, 14.025], [2.399, 6.813, 13.588], [7.004, 2.552, 11.938], [5.682, 5.774, 13.132], [2.45, 4.68, 5.623], [6.457, 4.384, 7.855], [3.416, 8.642, 6.087], [3.221, 0.674, 7.266], [8.164, 5.649, 9.192], [1.993, 8.897, 6.883], [6.089, 3.212, 6.804], [6.989, 8.055, 12.932], [8.752, 9.887, 7.148], [2.376, 6.126, 6.317], [6.188, 8.374, 7.638], [5.011, 3.895, 5.8], [3.756, 1.565, 9.704], [5.551, 7.367, 12.97], [4.281, 1.123, 11.158], [9.232, 0.253, 5.848], [8.428, 4.786, 10.556], [7.151, 5.115, 13.273], [0.744, 7.982, 7.41], [3.233, 3.182, 7.618], [9.786, 8.64, 7.32], [1.029, 7.559, 8.927], [7.53, 5.58, 7.642], [8.826, 3.444, 6.427], [0.48, 1.343, 7.466], [0.002, 1.269, 5.906], [3.533, 9.895, 5.057], [2.366, 6.273, 10.663], [3.462, 3.5, 6.019], [7.404, 2.807, 5.956], [4.726, 8.61, 7.02], [8.807, 0.345, 8.467], [3.287, 2.171, 5.112], [4.683, 7.863, 14.312], [3.953, 1.818, 8.167], [0.887, 0.278, 14.653], [2.821, 0.724, 5.66], [2.737, 3.735, 13.528], [9.991, 2.781, 5.499], [4.686, 10.076, 11.028], [9.069, 2.975, 7.969], [3.31, 7.003, 14.894], [6.768, 6.92, 7.22], [9.789, 1.638, 8.526], [0.836, 6.633, 6.479], [2.207, 2.788, 12.386], [7.237, 9.408, 6.974], [3.116, 1.421, 12.247], [1.993, 3.419, 10.859], [0.552, 2.49, 12.483], [3.229, 7.18, 5.406], [1.272, 0.677, 5.145], [7.616, 3.36, 10.664], [6.37, 0.326, 14.419], [6.057, 8.547, 9.264], [8.776, 3.822, 17.27], [9.028, 5.494, 19.33], [8.975, 1.891, 19.117], [10.175, 5.378, 22.894], [2.118, 5.384, 22.933], [7.686, 3.636, 21.125], [2.826, 8.986, 17.44], [0.97, 0.129, 22.514], [9.821, 7.419, 17.08], [10.213, 3.628, 20.937], [2.119, 8.878, 22.934], [7.217, 8.52, 15.699], [4.92, 5.39, 22.875], [0.118, 10.481, 18.847], [3.551, 8.883, 21.399], [10.362, 3.55, 18.616], [2.482, 4.043, 15.48], [0.96, 5.222, 18.559], [4.921, 1.89, 22.877], [3.891, 8.856, 19.264], [10.212, 7.13, 20.937], [4.961, 7.135, 20.917], [1.271, 8.621, 18.802], [9.385, 0.059, 17.206], [8.803, 5.386, 21.421], [8.882, 9.936, 13.834], [8.803, 1.886, 21.421], [0.971, 7.131, 22.516], [7.688, 7.138, 21.126], [6.211, 0.138, 22.509], [4.92, 8.888, 22.873], [5.339, 9.653, 15.682], [0.972, 3.63, 22.516], [2.432, 0.13, 21.116], [4.96, 3.633, 20.921], [2.764, 1.918, 15.566], [6.301, 5.271, 19.244], [3.878, 5.534, 19.226], [6.213, 3.637, 22.508], [0.621, 2.609, 16.805], [6.51, 8.747, 18.958], [7.36, 5.388, 22.938], [6.295, 1.956, 18.921], [2.435, 3.633, 21.119], [10.176, 8.886, 22.893], [8.009, 8.746, 17.549], [6.742, 0.053, 17.217], [2.122, 1.88, 22.933], [3.847, 1.876, 19.291], [6.213, 7.138, 22.506], [3.398, 9.844, 15.212], [7.292, 6.589, 17.516], [5.211, 7.054, 18.798], [7.691, 2.015, 17.496], [1.525, 0.048, 17.294], [3.552, 1.883, 21.402], [7.363, 1.889, 22.943], [7.684, 0.14, 21.127], [4.964, 3.746, 18.732], [7.36, 8.889, 22.939], [3.551, 5.385, 21.401], [5.418, 0.092, 18.912], [2.432, 7.133, 21.114], [8.802, 8.889, 21.42], [9.196, 8.872, 19.271], [1.074, 1.853, 19.118], [3.403, 3.622, 17.377], [4.959, 0.136, 20.92], [10.18, 1.88, 22.89], [10.211, 0.126, 20.934], [0.102, 6.938, 18.9], [2.575, 1.797, 17.653], [1.922, 7.391, 11.988], [0.39, 6.819, 15.649], [10.316, 1.181, 15.882], [7.645, 5.73, 18.776], [1.041, 8.933, 12.077], [10.006, 4.417, 10.678], [2.152, 7.631, 15.988], [8.223, 8.156, 14.233], [8.047, 5.552, 11.961], [7.484, 4.965, 16.413], [0.839, 5.111, 15.509], [10.041, 7.763, 14.295], [8.548, 1.635, 15.271], [2.45, 0.528, 15.008], [3.763, 5.596, 15.495], [6.301, 3.616, 16.985], [0.214, 9.44, 13.579], [4.645, 8.011, 16.991], [4.162, 0.185, 17.361]]}, "structure_after_r2SCAN": {"cell_angstrom": [10.5, 10.5, 28.0], "elements": "Si O O O O O Si O O O O O Si Si O Si O O O Si O O O Si O Si Si Si O O Si Si O Si Si Si O O O Si Si O Si O O Si O O O O O Si O Si O O O O Si O Si O Si O O O O O O O O O O O O O O O Hf Hf O O O O O Hf Hf Hf Hf O O O O O O O Hf O Hf Hf O Hf O Hf Hf O O O O O Hf O O O O O O Hf O O O Hf O O Hf Hf O Hf O O Hf O Hf Hf O Hf O O O O O O Hf Hf Ga Ga Ga Be O O O Ga O Ga O O O Be O O Ga O O", "tags": "1101111100111111100001001000011101100010000010000010101010100010111001111112221212212121112122112122222122211121121221121211111222122122111222111111111111111111111", "positions_angstrom": [[0.521, 3.055, 10.847], [8.138, 5.546, 14.555], [5.498, 1.942, 7.626], [4.948, 7.583, 11.517], [10.413, 1.838, 9.98], [3.518, 8.247, 9.489], [2.548, 6.955, 9.202], [7.148, 3.473, 13.164], [8.62, 5.064, 6.526], [3.021, 6.167, 7.832], [5.752, 1.93, 11.504], [8.237, 1.378, 12.336], [4.858, 8.636, 10.289], [8.284, 0.707, 13.819], [2.738, 6.78, 13.52], [7.198, 2.515, 11.854], [5.986, 5.712, 12.946], [2.45, 4.68, 5.623], [6.457, 4.384, 7.855], [3.416, 8.642, 6.087], [3.221, 0.674, 7.266], [8.22, 5.664, 9.152], [1.993, 8.897, 6.883], [6.089, 3.212, 6.804], [7.286, 8.015, 12.735], [8.752, 9.887, 7.148], [2.376, 6.126, 6.317], [6.188, 8.374, 7.638], [5.011, 3.895, 5.8], [3.879, 1.519, 9.703], [5.861, 7.305, 12.823], [4.431, 1.098, 11.149], [9.232, 0.253, 5.848], [8.595, 4.757, 10.451], [7.444, 5.052, 13.17], [0.744, 7.982, 7.41], [3.233, 3.182, 7.618], [9.786, 8.64, 7.32], [1.06, 7.561, 8.928], [7.53, 5.58, 7.642], [8.826, 3.444, 6.427], [0.48, 1.343, 7.466], [0.002, 1.269, 5.906], [3.533, 9.895, 5.057], [2.474, 6.17, 10.597], [3.462, 3.5, 6.019], [7.404, 2.807, 5.956], [4.726, 8.61, 7.02], [8.807, 0.345, 8.467], [3.287, 2.171, 5.112], [5.071, 7.774, 14.204], [3.953, 1.818, 8.167], [1.314, 0.238, 14.463], [2.821, 0.724, 5.66], [2.931, 3.766, 13.365], [9.991, 2.781, 5.499], [4.795, 10.042, 11.056], [9.069, 2.975, 7.969], [3.711, 6.921, 14.791], [6.768, 6.92, 7.22], [9.789, 1.638, 8.526], [0.836, 6.633, 6.479], [2.352, 2.783, 12.284], [7.237, 9.408, 6.974], [3.255, 1.408, 12.221], [2.131, 3.333, 10.731], [0.694, 2.533, 12.418], [3.229, 7.18, 5.406], [1.272, 0.677, 5.145], [7.736, 3.363, 10.576], [6.784, 0.284, 14.253], [6.097, 8.555, 9.249], [9.251, 3.772, 17.081], [9.541, 5.459, 19.122], [9.511, 1.824, 18.902], [10.723, 5.327, 22.69], [2.666, 5.332, 22.729], [8.234, 3.584, 20.921], [3.298, 8.932, 17.276], [1.518, 0.077, 22.309], [10.287, 7.412, 16.882], [10.76, 3.576, 20.732], [2.667, 8.826, 22.729], [7.675, 8.478, 15.496], [5.468, 5.338, 22.67], [0.602, 10.46, 18.637], [4.098, 8.831, 21.194], [10.866, 3.52, 18.41], [2.834, 3.971, 15.344], [1.472, 5.185, 18.374], [5.469, 1.838, 22.672], [4.409, 8.82, 19.073], [10.76, 7.078, 20.733], [5.509, 7.083, 20.712], [1.766, 8.575, 18.629], [9.875, 0.027, 16.981], [9.351, 5.334, 21.217], [9.254, 9.893, 13.555], [9.35, 1.834, 21.216], [1.518, 7.079, 22.311], [8.236, 7.086, 20.921], [6.759, 0.086, 22.304], [5.468, 8.836, 22.668], [5.775, 9.594, 15.505], [1.52, 3.578, 22.311], [2.98, 0.078, 20.911], [5.508, 3.582, 20.716], [3.226, 1.859, 15.363], [6.822, 5.198, 19.042], [4.398, 5.487, 19.016], [6.76, 3.585, 22.304], [1.108, 2.59, 16.576], [7.018, 8.696, 18.758], [7.908, 5.336, 22.734], [6.816, 1.902, 18.737], [2.982, 3.582, 20.914], [10.723, 8.835, 22.688], [8.504, 8.707, 17.336], [7.239, 0.002, 17.028], [2.67, 1.828, 22.728], [4.377, 1.805, 19.087], [6.76, 7.086, 22.301], [3.828, 9.784, 15.035], [7.782, 6.551, 17.339], [5.733, 7.0, 18.597], [8.176, 1.958, 17.31], [2.013, -0.005, 17.111], [4.1, 1.831, 21.197], [7.911, 1.838, 22.739], [8.232, 0.088, 20.922], [5.463, 3.688, 18.527], [7.908, 8.837, 22.734], [4.098, 5.333, 21.196], [5.926, 0.035, 18.71], [2.98, 7.081, 20.909], [9.35, 8.837, 21.215], [9.699, 8.84, 19.061], [1.589, 1.826, 18.901], [3.862, 3.558, 17.206], [5.507, 0.084, 20.715], [10.728, 1.828, 22.685], [10.758, 0.075, 20.73], [0.603, 6.9, 18.687], [3.099, 1.723, 17.459], [2.249, 7.332, 11.928], [0.81, 6.799, 15.429], [10.768, 1.175, 15.668], [8.151, 5.687, 18.59], [1.454, 8.915, 11.928], [10.176, 4.376, 10.47], [2.584, 7.558, 15.89], [8.591, 8.106, 13.978], [8.361, 5.498, 11.891], [7.946, 4.914, 16.264], [1.216, 5.08, 15.404], [10.423, 7.733, 14.085], [8.992, 1.58, 15.046], [2.891, 0.473, 14.802], [4.158, 5.493, 15.334], [6.766, 3.555, 16.801], [0.59, 9.431, 13.392], [5.115, 7.95, 16.806], [4.661, 0.128, 17.158]]}, "run_times": ["melt and quench of 2 cells with the learned potential PET-MAD, 64 runs (163 atoms): 2,956 to 6,486 s each on 4 vCPUs (AMD EPYC).", "r²SCAN relaxation, 128 runs (163 atoms): 114 to 1,093 s each on 16 vCPUs (AMD EPYC, Intel Xeon).", "HSE06 single point, 4 runs (163 atoms): 380 to 1,127 s each on 16 vCPUs (AMD EPYC, Intel Xeon)."]}